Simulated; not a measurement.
{"formula": "Li6Y(BO3)3", "space_group": "P2_1/c", "property": "effective masses", "method": {"name": "r²SCAN without spin–orbit coupling or phonons, as the bare bands' conductivity masses, averaged over each edge's carriers at 300 K", "program": "The DFT code and BoltzTraP2 26.3.1", "known_error": "In our tests against HSE06 with spin–orbit coupling, r²SCAN's mean masses were 8% off for the electrons of 12 semiconductors and 13% off for the holes of nine, which were mostly too light."}, "notes": ["A carrier's mass is the harmonic mean over directions.", "The distance to the next band is the least at one k-point, among the states within 0.1 eV of the edge.", "The remaining notes are on the crystal's structure and ground state.", "The gap in r²SCAN is typically 20 to 30% too narrow, by our tests."], "values": {"electron_mass_mₑ": 0.71, "electron_masses_by_direction_mₑ": {"at 8° from [10−1]": 0.53, "at 3° from [101]": 0.78, "along b": 0.95}, "electron_density_of_states_mass_mₑ": 0.72, "effective_density_of_conduction_states_at_300_K_per_cm3": 1.5e+19, "conduction_bottom_at": "Γ", "distance_to_the_next_conduction_band_eV": 0.11, "hole_mass_mₑ": 2.3, "hole_masses_by_direction_mₑ": {"along b": 1.2, "at 9° from the normal to the bc plane": 3.6, "at 9° from c": 4.5}, "hole_density_of_states_mass_mₑ": 2.5, "effective_density_of_valence_states_at_300_K_per_cm3": 1e+20, "valence_top_at": "Γ", "distance_to_the_next_valence_band_eV": 0.03}, "structure": {"cell": {"a": 7.163, "b": 16.329, "c": 6.627, "beta": 105.3}, "sites": [["Li", "4e", 0.0461, 0.0299, 0.1705], ["Li", "4e", 0.0604, 0.7047, 0.0466], ["Li", "4e", 0.1935, 0.5345, 0.0558], ["Li", "4e", 0.2148, 0.2057, 0.8659], ["Li", "4e", 0.3635, 0.0527, 0.9175], ["Li", "4e", 0.4291, 0.0035, 0.3238], ["Y", "4e", 0.4196, 0.69, 0.8476], ["B", "4e", 0.0594, 0.615, 0.689], ["B", "4e", 0.2138, 0.1208, 0.4993], ["B", "4e", 0.4151, 0.635, 0.3382], ["O", "4e", 0.0358, 0.0881, 0.4136], ["O", "4e", 0.0771, 0.6981, 0.7283], ["O", "4e", 0.1075, 0.0783, 0.9241], ["O", "4e", 0.2228, 0.5681, 0.771], ["O", "4e", 0.2396, 0.2026, 0.5566], ["O", "4e", 0.3513, 0.6851, 0.1656], ["O", "4e", 0.3804, 0.0739, 0.5392], ["O", "4e", 0.4112, 0.5524, 0.3236], ["O", "4e", 0.493, 0.6734, 0.5286]], "relaxed_in": "r²SCAN", "starting_structure": "a measured one from the Crystallography Open Database"}, "ground_state": {"method": "r²SCAN", "program": "dft", "energy_above_hull_meV_per_atom": 5, "magnetic_order": "none"}, "run_times": {"this_property": ["r²SCAN single point with band energies, 7 runs (76 atoms, 16 k-points): from 12 s (bands at 1 k-point) to 1.9 min (bands at 252 k-points) on 16 vCPUs (AMD EPYC), summing to 9.1 min.", "BoltzTraP2, band interpolation and Boltzmann transport (76 atoms, 10 bands, 623 irreducible k-points): 15 s on 4 vCPUs (AMD EPYC).", "Together these used 2.4 vCPU-hours."]}}